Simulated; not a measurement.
{"series": "The ions of FeI2(CO)ₙ, in the gas", "what_changes": "the number of CO ligands, n", "about": "These values are gathered from the members' own records, and the series may have further members that aren't given here. A pair of members is compared in the methods that have both. The methods disagree on it if two put it in opposite orders, each by more than any stated margin, and it's otherwise too close to tell if one is within that margin. Signs are counted likewise. A percentage is null where the mean size is within the margin. Agreement between methods doesn't show that they're right.", "quantities": [{"quantity": "the vertical ionisation energy, in eV", "methods_and_checks": ["Single points in PySCF, in a triple-zeta basis with diffuse functions (quadruple zeta for CCSD(T)), on ωB97X-D3(BJ) structures, with a shared spin–orbit shift and, unless the value is vertical, zero-point energy. A member may never have been made. The check that follows covers only the members that are marked as within it. On 24 measured vertical ionisation energies of transition metals' compounds (d⁰ and d¹⁰ halides and oxides, metallocenes and two carbonyls), ωB97M-V is off by a mean of 0.22 eV (2.3%), which passes the limit of 5% that was set beforehand, as do its trends."], "members": [{"member": "FeI2", "note": "ωB97M-V is 0.44 eV from CCSD(T) for this value, so the main value is unsure.", "ωB97M-V": 9.6, "PBE0-D3(BJ)": 9.09, "r²SCAN-D4": 8.64, "B2GP-PLYP-D3(BJ)": 9.19, "CCSD(T)": 9.16}, {"member": "FeI2(CO)", "note": "ωB97M-V is 0.48 eV from CCSD(T) for this value, so the main value is unsure.", "ωB97M-V": 9.22, "PBE0-D3(BJ)": 8.8, "r²SCAN-D4": 8.49, "B2GP-PLYP-D3(BJ)": 8.98, "CCSD(T)": 8.74}, {"member": "FeI2(CO)2", "note": "The methods disagree on the spin of FeI2(CO)2: the triplet is lower in r²SCAN-D4, by up to 0.05 eV. The relaxed FeI2(CO)2 is taken as the quintet in every method. ωB97M-V is 0.46 eV from CCSD(T) for this value, so the main value is unsure.", "ωB97M-V": 8.91, "PBE0-D3(BJ)": 8.58, "r²SCAN-D4": 8.36, "B2GP-PLYP-D3(BJ)": 8.51, "CCSD(T)": 8.45}, {"member": "FeI2(CO)3", "note": "The methods disagree on the spin of FeI2(CO)3: the singlet is lower in r²SCAN-D4 and B2GP-PLYP-D3(BJ), by up to 0.29 eV. The relaxed FeI2(CO)3 is taken as the triplet in every method. In the reference determinant of B2GP-PLYP-D3(BJ), FeI2(CO)3⁺ at the neutral's structure is a mixture of spins (⟨S²⟩ is 4.09, against 3.75 for a pure quartet), which makes B2GP-PLYP-D3(BJ) less sure. Its own record has more doubts.", "ωB97M-V": 8.57, "PBE0-D3(BJ)": 8.21, "r²SCAN-D4": 8.01, "B2GP-PLYP-D3(BJ)": 8.44}, {"member": "FeI2(CO)4", "note": "In the reference determinant of B2GP-PLYP-D3(BJ), FeI2(CO)4⁺ at the neutral's structure is a mixture of spins (⟨S²⟩ is 1.02, against 0.75 for a pure doublet), which makes B2GP-PLYP-D3(BJ) less sure.", "ωB97M-V": 8.73, "PBE0-D3(BJ)": 8.36, "r²SCAN-D4": 8.19, "B2GP-PLYP-D3(BJ)": 8.75}], "agreement": {"margin": 0.05, "all methods": {"on_each_member's_sign": {"agree": 5, "disagree": 0}, "on_each_pair's_order": {"agree": 9, "disagree": 1}}, "PBE0-D3(BJ) against ωB97M-V": {"on_each_member's_sign": {"agree": 5, "disagree": 0}, "on_each_pair's_order": {"agree": 10, "disagree": 0}, "mean_difference": -0.398, "mean_absolute_difference_as_percent_of_the_mean_size": 4.4, "mean_absolute_difference_in_changes_between_members_as_percent_of_their_mean_size": 16.5}, "r²SCAN-D4 against ωB97M-V": {"on_each_member's_sign": {"agree": 5, "disagree": 0}, "on_each_pair's_order": {"agree": 10, "disagree": 0}, "mean_difference": -0.668, "mean_absolute_difference_as_percent_of_the_mean_size": 7.4, "mean_absolute_difference_in_changes_between_members_as_percent_of_their_mean_size": 40.0}, "B2GP-PLYP-D3(BJ) against ωB97M-V": {"on_each_member's_sign": {"agree": 5, "disagree": 0}, "on_each_pair's_order": {"agree": 9, "disagree": 1}, "mean_difference": -0.232, "mean_absolute_difference_as_percent_of_the_mean_size": 2.7, "mean_absolute_difference_in_changes_between_members_as_percent_of_their_mean_size": 44.3}, "CCSD(T) against ωB97M-V": {"on_each_member's_sign": {"agree": 3, "disagree": 0}, "on_each_pair's_order": {"agree": 3, "disagree": 0}, "mean_difference": -0.46, "mean_absolute_difference_as_percent_of_the_mean_size": 5.0, "mean_absolute_difference_in_changes_between_members_as_percent_of_their_mean_size": 5.8}}}, {"quantity": "the adiabatic ionisation energy, in eV", "methods_and_checks": ["Single points in PySCF, in a triple-zeta basis with diffuse functions (quadruple zeta for CCSD(T)), on ωB97X-D3(BJ) structures, with a shared spin–orbit shift and, unless the value is vertical, zero-point energy. A member may never have been made. Each ion has the lowest form that any start reached. Other isomers weren't searched for, and may lie lower. The check that follows covers only the members that are marked as within it. On 23 measured adiabatic ionisation energies of transition metals' compounds (small oxides, carbonyls, Cp compounds and three monofluorides), ωB97M-V is off by a mean of 0.22 eV (2.9%), which passes the limit of 5% that was set beforehand, as do its trends."], "members": [{"member": "FeI2", "note": "ωB97M-V is 0.41 eV from CCSD(T) for this value, so the main value is unsure. The quartet of FeI2⁺ lies too close to its sextet to be sure of its spin.", "ωB97M-V": 9.54, "PBE0-D3(BJ)": 9.12, "r²SCAN-D4": 8.63, "B2GP-PLYP-D3(BJ)": 9.16, "CCSD(T)": 9.14}, {"member": "FeI2(CO)", "note": "FeI2(CO)⁺ has 1 new I–I contact at a bonding distance (3.16 Å). So this value isn't comparable with an intact ion's. In r²SCAN-D4 and CCSD(T) the adiabatic ionisation energy is above the vertical one, by up to 0.29 eV in electronic energy, which a method's own lowest structures and states couldn't give. These are single points on ωB97X-D3(BJ)'s, so at least one of the two values is poor there. In ωB97M-V, FeI2(CO)⁺ is a mixture of spins (⟨S²⟩ is 4.52, against 3.75 for a pure quartet), and no energy is corrected for that.", "ωB97M-V": 8.96, "PBE0-D3(BJ)": 8.82, "r²SCAN-D4": 8.81, "B2GP-PLYP-D3(BJ)": 8.91, "CCSD(T)": 8.96}, {"member": "FeI2(CO)2", "note": "FeI2(CO)2⁺ has 1 new I–I contact at a bonding distance (3.16 Å). So this value isn't comparable with an intact ion's. The methods disagree on the spin of FeI2(CO)2: the triplet is lower in r²SCAN-D4, by up to 0.05 eV. The relaxed FeI2(CO)2 is taken as the quintet in every method. In r²SCAN-D4 and CCSD(T) the adiabatic ionisation energy is above the vertical one, by up to 0.25 eV in electronic energy, which a method's own lowest structures and states couldn't give. These are single points on ωB97X-D3(BJ)'s, so at least one of the two values is poor there. Its own record has more doubts.", "ωB97M-V": 8.62, "PBE0-D3(BJ)": 8.54, "r²SCAN-D4": 8.62, "B2GP-PLYP-D3(BJ)": 8.56, "CCSD(T)": 8.64}, {"member": "FeI2(CO)3", "note": "FeI2(CO)3⁺ has 1 new I–I contact at a bonding distance (3.04 Å). So this value isn't comparable with an intact ion's. The methods disagree on the spin of FeI2(CO)3: the singlet is lower in r²SCAN-D4 and B2GP-PLYP-D3(BJ), by up to 0.29 eV. The relaxed FeI2(CO)3 is taken as the triplet in every method. The methods disagree on the spin of FeI2(CO)3⁺: the quartet is lower in ωB97M-V, by up to 0.06 eV. The relaxed FeI2(CO)3⁺ is taken as the doublet in every method. Its own record has more doubts.", "ωB97M-V": 8.64, "PBE0-D3(BJ)": 8.62, "r²SCAN-D4": 8.69, "B2GP-PLYP-D3(BJ)": 8.65}, {"member": "FeI2(CO)4", "note": "FeI2(CO)4⁺ has 1 new I–I contact at a bonding distance (3.03 Å). So this value isn't comparable with an intact ion's.", "ωB97M-V": 8.17, "PBE0-D3(BJ)": 8.09, "r²SCAN-D4": 8.11, "B2GP-PLYP-D3(BJ)": 8.17}], "agreement": {"margin": 0.05, "all methods": {"on_each_member's_sign": {"agree": 5, "disagree": 0}, "on_each_pair's_order": {"agree": 6, "disagree": 2, "too_close_to_tell": 2}}, "PBE0-D3(BJ) against ωB97M-V": {"on_each_member's_sign": {"agree": 5, "disagree": 0}, "on_each_pair's_order": {"agree": 9, "disagree": 0, "too_close_to_tell": 1}, "mean_difference": -0.148, "mean_absolute_difference_as_percent_of_the_mean_size": 1.7, "mean_absolute_difference_in_changes_between_members_as_percent_of_their_mean_size": 27.9}, "r²SCAN-D4 against ωB97M-V": {"on_each_member's_sign": {"agree": 5, "disagree": 0}, "on_each_pair's_order": {"agree": 6, "disagree": 2, "too_close_to_tell": 2}, "mean_difference": -0.214, "mean_absolute_difference_as_percent_of_the_mean_size": 2.7, "mean_absolute_difference_in_changes_between_members_as_percent_of_their_mean_size": 67.2}, "B2GP-PLYP-D3(BJ) against ωB97M-V": {"on_each_member's_sign": {"agree": 5, "disagree": 0}, "on_each_pair's_order": {"agree": 9, "disagree": 0, "too_close_to_tell": 1}, "mean_difference": -0.096, "mean_absolute_difference_as_percent_of_the_mean_size": 1.1, "mean_absolute_difference_in_changes_between_members_as_percent_of_their_mean_size": 27.3}, "CCSD(T) against ωB97M-V": {"on_each_member's_sign": {"agree": 3, "disagree": 0}, "on_each_pair's_order": {"agree": 3, "disagree": 0}, "mean_difference": -0.127, "mean_absolute_difference_as_percent_of_the_mean_size": 1.5, "mean_absolute_difference_in_changes_between_members_as_percent_of_their_mean_size": 45.7}}}, {"quantity": "the adiabatic electron affinity, in eV", "methods_and_checks": ["Single points in PySCF, in a triple-zeta basis with diffuse functions (quadruple zeta for CCSD(T)), on ωB97X-D3(BJ) structures, with a shared spin–orbit shift and, unless the value is vertical, zero-point energy. A member may never have been made. Each ion has the lowest form that any start reached. Other isomers weren't searched for, and may lie lower. The check that follows covers only the members that are marked as within it. On 36 measured adiabatic electron affinities of transition metals' compounds (mostly oxides and carbonyls, with only two halides), ωB97M-V is off by a mean of 0.20 eV (9.8%), which passes the limit of 12% that was set beforehand, as do its trends."], "members": [{"member": "FeI2", "ωB97M-V": 2.51, "PBE0-D3(BJ)": 2.24, "r²SCAN-D4": 2.35, "B2GP-PLYP-D3(BJ)": 2.46, "CCSD(T)": 2.28}, {"member": "FeI2(CO)", "note": "In the reference determinant of B2GP-PLYP-D3(BJ), FeI2(CO)⁻ is a mixture of spins (⟨S²⟩ is 4.12, against 3.75 for a pure quartet), which makes B2GP-PLYP-D3(BJ) less sure.", "ωB97M-V": 2.74, "PBE0-D3(BJ)": 2.84, "r²SCAN-D4": 3.1, "B2GP-PLYP-D3(BJ)": 3.03, "CCSD(T)": 2.85}, {"member": "FeI2(CO)2", "note": "The methods disagree on the spin of FeI2(CO)2: the triplet is lower in r²SCAN-D4, by up to 0.05 eV. The relaxed FeI2(CO)2 is taken as the quintet in every method. In the reference determinant of B2GP-PLYP-D3(BJ), FeI2(CO)2⁻ is a mixture of spins (⟨S²⟩ is 4.25, against 3.75 for a pure quartet), which makes B2GP-PLYP-D3(BJ) less sure.", "ωB97M-V": 2.84, "PBE0-D3(BJ)": 2.96, "r²SCAN-D4": 3.24, "B2GP-PLYP-D3(BJ)": 2.82, "CCSD(T)": 2.93}, {"member": "FeI2(CO)3", "note": "The methods disagree on the spin of FeI2(CO)3: the singlet is lower in r²SCAN-D4 and B2GP-PLYP-D3(BJ), by up to 0.29 eV. The relaxed FeI2(CO)3 is taken as the triplet in every method. In r²SCAN-D4 the adiabatic affinity is above the vertical detachment energy, by up to 0.20 eV in electronic energy, which a method's own lowest structures and states couldn't give. These are single points on ωB97X-D3(BJ)'s, so at least one of the two values is poor there. Its own record has more doubts.", "ωB97M-V": 3.16, "PBE0-D3(BJ)": 3.32, "r²SCAN-D4": 3.73, "B2GP-PLYP-D3(BJ)": 4.15}, {"member": "FeI2(CO)4", "ωB97M-V": 2.38, "PBE0-D3(BJ)": 2.58, "r²SCAN-D4": 2.6, "B2GP-PLYP-D3(BJ)": 2.66}], "agreement": {"margin": 0.05, "all methods": {"on_each_member's_sign": {"agree": 5, "disagree": 0}, "on_each_pair's_order": {"agree": 8, "disagree": 2}}, "PBE0-D3(BJ) against ωB97M-V": {"on_each_member's_sign": {"agree": 5, "disagree": 0}, "on_each_pair's_order": {"agree": 9, "disagree": 1}, "mean_difference": 0.062, "mean_absolute_difference_as_percent_of_the_mean_size": 6.2, "mean_absolute_difference_in_changes_between_members_as_percent_of_their_mean_size": 52.9}, "r²SCAN-D4 against ωB97M-V": {"on_each_member's_sign": {"agree": 5, "disagree": 0}, "on_each_pair's_order": {"agree": 9, "disagree": 1}, "mean_difference": 0.278, "mean_absolute_difference_as_percent_of_the_mean_size": 12.5, "mean_absolute_difference_in_changes_between_members_as_percent_of_their_mean_size": 86.8}, "B2GP-PLYP-D3(BJ) against ωB97M-V": {"on_each_member's_sign": {"agree": 5, "disagree": 0}, "on_each_pair's_order": {"agree": 8, "disagree": 2}, "mean_difference": 0.298, "mean_absolute_difference_as_percent_of_the_mean_size": 12.0, "mean_absolute_difference_in_changes_between_members_as_percent_of_their_mean_size": 126.5}, "CCSD(T) against ωB97M-V": {"on_each_member's_sign": {"agree": 3, "disagree": 0}, "on_each_pair's_order": {"agree": 3, "disagree": 0}, "mean_difference": -0.01, "mean_absolute_difference_as_percent_of_the_mean_size": 5.3, "mean_absolute_difference_in_changes_between_members_as_percent_of_their_mean_size": 103.0}}}, {"quantity": "the peak of the total cross section for ionisation by electrons, in Å²", "methods_and_checks": ["The binary-encounter-Bethe (BEB) model, on PySCF's Hartree–Fock orbitals with its threshold moved to DFT's ionisation energy, or on G₀W₀'s levels from ωB97X-D3(BJ). Both have core potentials beyond Ne. On 1 measured peak cross section of a transition metal's compound, BEB on Hartree–Fock's levels is off by 0.30 Å² (2.0%), but that is too few to judge."], "members": [{"member": "FeI2", "BEB on Hartree–Fock's levels": 13.5, "BEB on G₀W₀'s levels": 14.3}, {"member": "FeI2(CO)", "BEB on Hartree–Fock's levels": 15.6, "BEB on G₀W₀'s levels": 17.0}, {"member": "FeI2(CO)2", "note": "The methods disagree on the spin of FeI2(CO)2: the triplet is lower in r²SCAN-D4, by up to 0.05 eV. The relaxed FeI2(CO)2 is taken as the quintet in every method.", "BEB on Hartree–Fock's levels": 17.8, "BEB on G₀W₀'s levels": 19.8}, {"member": "FeI2(CO)3", "note": "The methods disagree on the spin of FeI2(CO)3: the singlet is lower in r²SCAN-D4 and B2GP-PLYP-D3(BJ), by up to 0.29 eV. The relaxed FeI2(CO)3 is taken as the triplet in every method. The quintet of FeI2(CO)3 lies too close to its triplet to be sure of its spin.", "BEB on Hartree–Fock's levels": 19.8, "BEB on G₀W₀'s levels": 22.6}, {"member": "FeI2(CO)4", "BEB on Hartree–Fock's levels": 22.8, "BEB on G₀W₀'s levels": 25.2}], "agreement": {"BEB on G₀W₀'s levels against BEB on Hartree–Fock's levels": {"on_each_member's_sign": {"agree": 5, "disagree": 0}, "on_each_pair's_order": {"agree": 10, "disagree": 0}, "mean_difference": 1.88, "mean_absolute_difference_as_percent_of_the_mean_size": 10.5, "mean_absolute_difference_in_changes_between_members_as_percent_of_their_mean_size": 21.9}}}, {"quantity": "the mean static electronic polarisability, in Å³", "methods_and_checks": ["ωB97M-V without its VV10 term, in PySCF, with all electrons in x2c-TZVPPall and diffuse functions. The polarisability is the electronic part alone, from the dipole in small static fields. The check that follows covers only the members that are marked as within it. On 16 measured polarisabilities (of hydrides, halides, three metallocenes and OsO4), ωB97M-V is off by a mean of 0.31 Å³ (3.6%), which passes the limit of 6% that was set beforehand, as do its trends."], "members": [{"member": "FeI2", "ωB97M-V": 15.0}, {"member": "FeI2(CO)", "ωB97M-V": 17.5}, {"member": "FeI2(CO)2", "note": "The methods disagree on the spin of FeI2(CO)2: the triplet is lower in r²SCAN-D4, by up to 0.05 eV. The relaxed FeI2(CO)2 is taken as the quintet in every method.", "ωB97M-V": 19.9}, {"member": "FeI2(CO)3", "note": "The methods disagree on the spin of FeI2(CO)3: the singlet is lower in r²SCAN-D4 and B2GP-PLYP-D3(BJ), by up to 0.29 eV. The relaxed FeI2(CO)3 is taken as the triplet in every method. The quintet of FeI2(CO)3 lies too close to its triplet to be sure of its spin.", "ωB97M-V": 21.9}, {"member": "FeI2(CO)4", "ωB97M-V": 23.1}]}]}